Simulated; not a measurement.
{"formula": "DyCuS2", "space_group": "Pnma", "property": "lattice thermal conductivity", "of": {"temperature_K": 300}, "method": {"name": "the phonons' Boltzmann equation with three-phonon, four-phonon and isotope scattering, and wave-like tunnelling between branches, on forces from r²SCAN", "program": "Our DFT code, phono3py 4.13 and FourPhonon 1.3, with our own scripts for the force constants", "known_error": "In our test of r²SCAN near 300 K on 7 crystals with such strongly damped phonons, it was typically a factor of 1.4 from the measured value, and mostly too low."}, "notes": ["The conductivity is a mean over directions, for the perfect lattice as it is at 0 K, whether or not that survives to this temperature.", "The force constants were fitted to the forces in 86 randomly displaced supercells, with Born charges found by perturbation theory in our DFT code with r²SCAN.", "The strongest bonds set the cubic forces' share, which says little of a loosely held atom.", "The carriers' medians are weighted by the heat that each mode carries, and that of the free path needn't be the product of the other two. These medians follow whichever modes still carry the heat, so more scattering can raise them.", "Branches are counted from the lowest at each wavevector.", "The phonons' mesh has 585 wavevectors, and a listed mode's share of the heat is that of all its equivalent wavevectors together. The modes nearest Γ also stand for the longer waves that the mesh misses, so their shares, and those of the lowest frequencies, depend on the mesh. The four-phonon rates are sampled at random, so the lifetime and share of a mode that is scattered mostly that way can be far off.", "Tunnelling between branches is in the conductivity, and is left out of the shares of the heat and of the medians.", "The 4f levels of Dy, which scatter phonons and hold heat in a real crystal, are left out.", "An element's sites are numbered in the order in which the structure lists them.", "Wavevectors q are in the reciprocal axes of the conventional cell.", "Our tests of these vibrations against measurement had no crystal with a partly filled 4f shell in the core.", "The remaining notes are on the crystal's structure and ground state.", "Dy is calculated as trivalent, with its 4f electrons held in the core, so their moment and levels are left out. Its PAW file is pslibrary's, regenerated with an added f projector that was set by agreement with VASP.", "r²SCAN puts Cu's and Ag's filled d levels too high, so such a compound's gap is typically 0.6 to 1.1 eV too narrow, and can close."], "caution": "Some of these results are doubtful; see the notes after them.", "values": {"conductivity_W_per_m_K": 2.0, "conductivity_by_axis_W_per_m_K": {"a": 1.8, "b": 2.4, "c": 1.7}, "isotopically_pure_conductivity_W_per_m_K": 2.0, "conductivity_in_100_nm_grains_W_per_m_K": 1.4, "conductivity_by_axis_within_one_100_nm_grain_W_per_m_K": {"a": 1.1, "b": 1.9, "c": 1.2}, "frequency_below_which_heat_is_carried_in_100_nm_grains_cm-1": {"50%": 44, "90%": 124}, "percent_of_heat_by_the_lowest_three_branches_in_100_nm_grains": 56, "lattice_thermal_diffusivity_mm2_per_s": 1.1, "isochoric_heat_capacity_MJ_per_m3_K": 1.87, "heat_carriers": {"median_free_path_nm": 31, "median_speed_km_per_s": 2.1, "median_lifetime_ps": 13, "percent_of_heat_capacity_that_carries_half_the_heat": 0.61}, "frequency_below_which_heat_is_carried_cm-1": {"50%": 37, "90%": 87}, "percent_of_heat_by_frequency_cm-1": {"0 to 20": 13, "20 to 40": 43, "40 to 60": 25, "60 to 80": 9, "80 to 100": 2, "100 to 120": 2, "120 to 140": 2, "140 to 160": 0, "over 160": 5}, "percent_of_heat_by_branch": {"1": 19, "2": 26, "3": 20, "4": 11, "5": 7, "6": 3, "7 to 48": 14}, "modes_that_carry_the_most_heat": [{"branch": 3, "at": "q = (1/5, 0, 0)", "equivalent_wavevectors": 2, "frequency_cm-1": 22, "speed_km_per_s": 4.3, "lifetime_ps": 57, "percent_of_heat": 3.8}, {"branch": 3, "at": "q = (0, 0, 1/9)", "equivalent_wavevectors": 2, "frequency_cm-1": 28, "speed_km_per_s": 4.7, "lifetime_ps": 37, "percent_of_heat": 3.7}, {"branch": 1, "at": "q = (1/5, 0, 0)", "equivalent_wavevectors": 2, "frequency_cm-1": 10, "speed_km_per_s": 2.0, "lifetime_ps": 240, "percent_of_heat": 3.4}, {"branch": 4, "at": "q = (1/5, 0, 1/9)", "equivalent_wavevectors": 4, "frequency_cm-1": 37, "speed_km_per_s": 4.4, "lifetime_ps": 22, "percent_of_heat": 3.2}, {"branch": 2, "at": "q = (0, 1/13, 0)", "equivalent_wavevectors": 2, "frequency_cm-1": 13, "speed_km_per_s": 2.1, "lifetime_ps": 110, "percent_of_heat": 2.5}, {"branch": 2, "at": "q = (1/5, 1/13, 0)", "equivalent_wavevectors": 4, "frequency_cm-1": 20, "speed_km_per_s": 2.4, "lifetime_ps": 50, "percent_of_heat": 2.4}, {"branch": 2, "at": "q = (1/5, 0, 1/9)", "equivalent_wavevectors": 4, "frequency_cm-1": 18, "speed_km_per_s": 2.2, "lifetime_ps": 57, "percent_of_heat": 2.1}, {"branch": 3, "at": "q = (0, 1/13, 0)", "equivalent_wavevectors": 2, "frequency_cm-1": 31, "speed_km_per_s": 4.5, "lifetime_ps": 18, "percent_of_heat": 1.9}], "heat_capacity_weighted_anharmonic_linewidth_percent_of_frequency": 4.8, "that_linewidth_without_four_phonon_scattering_percent": 3.1, "cubic_forces_at_classical_thermal_displacements_percent_of_harmonic": 22, "four_phonon_percent_of_heat_carrying_phonons_scattering": 19, "tunnelling_percent_of_conductivity": 9}, "structure": {"cell": {"a": 13.418, "b": 3.94, "c": 6.237}, "sites": [["Dy", "4c", 0.1341, 0.25, 0.0013], ["Cu", "4c", 0.4567, 0.25, 0.1241], ["S", "4c", 0.2973, 0.25, 0.2564], ["S", "4c", 0.4608, 0.25, 0.7466]], "relaxed_in": "r²SCAN", "starting_structure": "a calculated one from the Materials Project"}, "ground_state": {"method": "r²SCAN", "program": "our DFT code", "energy_above_hull_meV_per_atom": 0, "magnetic_order_without_4f_moments": "none"}, "notes_on_the_results": {"notes": ["The conductivity would be 30% higher without four-phonon scattering, and 1% lower in the relaxation-time approximation.", "Our own correction for the longest sound waves, which phono3py's mesh samples poorly, gives 12% of the conductivity.", "The grains' walls are taken to scatter every phonon. The conductivity in grains includes 0.19 W/(m K) of tunnelling, which was calculated again with the walls' scattering added to the modes' widths. The values by axis within one grain include tunnelling.", "Tunnelling isn't calculated again for the mean values without four-phonon scattering and with one isotope of each element, but is held at 0.19 W/(m K).", "By the fitted force constants, the lowest optical mode at Γ is 34 cm⁻¹, moving the atoms mostly along b, with 54% of its kinetic energy on Dy, 28% on Cu and 18% on S; and the lowest mode of the waves that double the cell, at q = (1/2, 0, 0), is 23 cm⁻¹, moving the atoms mostly along b, with 56% of its kinetic energy on Dy, 24% on Cu and 20% on S (10% on S2). Under 40 cm⁻¹ the fit can be off by tens of cm⁻¹, and can hide a weak instability. A mode can be low because its atoms are heavy, so these shares needn't show which atom is held most loosely.", "At 300 K its phonons are strongly damped. Heat then also shifts their frequencies, which is left out, and can change the value by a third or more.", "A separate calculation of its harmonic spectrum, by frozen waves, found no imaginary mode at its own wavevectors.", "The remaining notes are on the crystal's structure and ground state.", "The crystal's relaxation began in space group P2_12_12_1 with 16 atoms in the primitive cell, and ended within 0.03 Å of the higher symmetry of space group Pnma."]}, "run_times": {"this_property": ["Drawing of randomly displaced supercells: 2 s on 4 vCPUs (AMD EPYC).", "Our DFT code, r²SCAN single point, 90 runs: from 12 s (48 atoms, 10 k-points) to 94 s (80 atoms, 2×2×2 k-mesh) on 16 vCPUs, summing to 40 min.", "Our DFT code, r²SCAN DFPT permittivity and Born charges with their ground state (16 atoms, 48 k-points, 384-point k-mesh for the field's response in a reduced basis): 4.0 min on 16 vCPUs (AMD EPYC).", "phono3py and FourPhonon, phonon Boltzmann transport with three-phonon scattering and randomly sampled four-phonon processes, after a fit of force constants to given forces (16 atoms, 585 three-phonon q-points): 5.5 min on 16 vCPUs (AMD EPYC).", "Together these used 13 vCPU-hours."]}}